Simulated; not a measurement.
{"series": "Ions by the loss of Br from MoBr2X, in the gas", "what_changes": "the ligand X", "about": "These values are gathered from the members' own records, and the series may have further members that aren't given here. A pair of members is compared in the methods that have both. The methods disagree on it if two put it in opposite orders, each by more than any stated margin, and it's otherwise too close to tell if one is within that margin. Signs are counted likewise. A percentage is null where the mean size is within the margin. Agreement between methods doesn't show that they're right.", "quantities": [{"quantity": "the threshold at 0 K of dissociative attachment, with the electron on what is lost, in eV", "methods_and_checks": ["A threshold is the least energy that an electron has to bring for the parts at rest, with no barrier or resonance calculated, and a negative one means that the step gives out energy. Single points in PySCF, in a triple-zeta basis with diffuse functions (quadruple zeta for CCSD(T)), on ωB97X-D3(BJ) structures, with a shared spin–orbit shift and, unless the value is vertical, zero-point energy. A member may never have been made. Each ion has the lowest form that any start reached. Other isomers weren't searched for, and may lie lower. Thresholds of attachment aren't checked against measurements."], "members": [{"member": "e⁻ + MoCpBr2 → MoCpBr + Br⁻ (X = Cp)", "ωB97M-V": 0.06, "PBE0-D3(BJ)": 0.14, "r²SCAN-D4": 0.19, "B2GP-PLYP-D3(BJ)": 0.07, "CCSD(T)": 0.05}, {"member": "e⁻ + MoClBr2 → MoClBr + Br⁻ (X = Cl)", "ωB97M-V": -0.03, "PBE0-D3(BJ)": 0.08, "r²SCAN-D4": 0.12, "B2GP-PLYP-D3(BJ)": 0.19, "CCSD(T)": 0.04}, {"member": "e⁻ + MoBr3 → MoBr2 + Br⁻ (X = Br)", "ωB97M-V": -0.04, "PBE0-D3(BJ)": 0.06, "r²SCAN-D4": 0.1, "B2GP-PLYP-D3(BJ)": 0.19, "CCSD(T)": 0.02}], "agreement": {"margin": 0.05, "all methods": {"on_each_member's_sign": {"agree": 0, "disagree": 0, "too_close_to_tell": 3}, "on_each_pair's_order": {"agree": 0, "disagree": 2, "too_close_to_tell": 1}}, "PBE0-D3(BJ) against ωB97M-V": {"on_each_member's_sign": {"agree": 1, "disagree": 0, "too_close_to_tell": 2}, "on_each_pair's_order": {"agree": 2, "disagree": 0, "too_close_to_tell": 1}, "mean_difference": 0.0967, "mean_absolute_difference_as_percent_of_the_mean_size": null, "mean_absolute_difference_in_changes_between_members_as_percent_of_their_mean_size": 30.0}, "r²SCAN-D4 against ωB97M-V": {"on_each_member's_sign": {"agree": 1, "disagree": 0, "too_close_to_tell": 2}, "on_each_pair's_order": {"agree": 2, "disagree": 0, "too_close_to_tell": 1}, "mean_difference": 0.14, "mean_absolute_difference_as_percent_of_the_mean_size": null, "mean_absolute_difference_in_changes_between_members_as_percent_of_their_mean_size": 20.0}, "B2GP-PLYP-D3(BJ) against ωB97M-V": {"on_each_member's_sign": {"agree": 1, "disagree": 0, "too_close_to_tell": 2}, "on_each_pair's_order": {"agree": 0, "disagree": 2, "too_close_to_tell": 1}, "mean_difference": 0.153, "mean_absolute_difference_as_percent_of_the_mean_size": null, "mean_absolute_difference_in_changes_between_members_as_percent_of_their_mean_size": 220.0}, "CCSD(T) against ωB97M-V": {"on_each_member's_sign": {"agree": 0, "disagree": 0, "too_close_to_tell": 3}, "on_each_pair's_order": {"agree": 0, "disagree": 0, "too_close_to_tell": 3}, "mean_difference": 0.04, "mean_absolute_difference_as_percent_of_the_mean_size": null, "mean_absolute_difference_in_changes_between_members_as_percent_of_their_mean_size": 80.0}}}, {"quantity": "the threshold at 0 K of dissociative ionisation, in eV", "methods_and_checks": ["A threshold is the least energy that an electron has to bring for the parts at rest, with no barrier or resonance calculated, and a negative one means that the step gives out energy. Single points in PySCF, in a triple-zeta basis with diffuse functions (quadruple zeta for CCSD(T)), on ωB97X-D3(BJ) structures, with a shared spin–orbit shift and, unless the value is vertical, zero-point energy. A member may never have been made. Each ion has the lowest form that any start reached. Other isomers weren't searched for, and may lie lower. The check that follows covers only the members that are marked as within it. On 16 measured thresholds of dissociative ionisation (of halomethanes, three hydrides and three carbonyls), ωB97M-V is off by a mean of 0.25 eV (2.1%), which passes the limit of 3% that was set beforehand, as do its trends."], "members": [{"member": "e⁻ + MoCpBr2 → MoCpBr⁺ + Br + 2 e⁻ (X = Cp)", "ωB97M-V": 9.89, "PBE0-D3(BJ)": 9.85, "r²SCAN-D4": 9.94, "B2GP-PLYP-D3(BJ)": 9.84, "CCSD(T)": 9.89}, {"member": "e⁻ + MoClBr2 → MoClBr⁺ + Br + 2 e⁻ (X = Cl)", "ωB97M-V": 11.82, "PBE0-D3(BJ)": 11.86, "r²SCAN-D4": 11.85, "B2GP-PLYP-D3(BJ)": 11.86, "CCSD(T)": 11.82}, {"member": "e⁻ + MoBr3 → MoBr2⁺ + Br + 2 e⁻ (X = Br)", "ωB97M-V": 11.73, "PBE0-D3(BJ)": 11.75, "r²SCAN-D4": 11.73, "B2GP-PLYP-D3(BJ)": 11.74, "CCSD(T)": 11.71}], "agreement": {"margin": 0.05, "all methods": {"on_each_member's_sign": {"agree": 3, "disagree": 0}, "on_each_pair's_order": {"agree": 3, "disagree": 0}}, "PBE0-D3(BJ) against ωB97M-V": {"on_each_member's_sign": {"agree": 3, "disagree": 0}, "on_each_pair's_order": {"agree": 3, "disagree": 0}, "mean_difference": 0.00667, "mean_absolute_difference_as_percent_of_the_mean_size": 0.3, "mean_absolute_difference_in_changes_between_members_as_percent_of_their_mean_size": 4.1}, "r²SCAN-D4 against ωB97M-V": {"on_each_member's_sign": {"agree": 3, "disagree": 0}, "on_each_pair's_order": {"agree": 3, "disagree": 0}, "mean_difference": 0.0267, "mean_absolute_difference_as_percent_of_the_mean_size": 0.2, "mean_absolute_difference_in_changes_between_members_as_percent_of_their_mean_size": 2.6}, "B2GP-PLYP-D3(BJ) against ωB97M-V": {"on_each_member's_sign": {"agree": 3, "disagree": 0}, "on_each_pair's_order": {"agree": 3, "disagree": 0}, "mean_difference": 0.0, "mean_absolute_difference_as_percent_of_the_mean_size": 0.3, "mean_absolute_difference_in_changes_between_members_as_percent_of_their_mean_size": 4.7}, "CCSD(T) against ωB97M-V": {"on_each_member's_sign": {"agree": 3, "disagree": 0}, "on_each_pair's_order": {"agree": 3, "disagree": 0}, "mean_difference": -0.00667, "mean_absolute_difference_as_percent_of_the_mean_size": 0.1, "mean_absolute_difference_in_changes_between_members_as_percent_of_their_mean_size": 1.0}}}, {"quantity": "the threshold at 0 K of dissociative attachment, with the electron on what remains, in eV", "methods_and_checks": ["A threshold is the least energy that an electron has to bring for the parts at rest, with no barrier or resonance calculated, and a negative one means that the step gives out energy. Single points in PySCF, in a triple-zeta basis with diffuse functions (quadruple zeta for CCSD(T)), on ωB97X-D3(BJ) structures, with a shared spin–orbit shift and, unless the value is vertical, zero-point energy. A member may never have been made. Each ion has the lowest form that any start reached. Other isomers weren't searched for, and may lie lower. Thresholds of attachment aren't checked against measurements."], "members": [{"member": "e⁻ + MoCpBr2 → MoCpBr⁻ + Br (X = Cp)", "ωB97M-V": 2.28, "PBE0-D3(BJ)": 2.59, "r²SCAN-D4": 2.71, "B2GP-PLYP-D3(BJ)": 2.24, "CCSD(T)": 2.22}, {"member": "e⁻ + MoClBr2 → MoClBr⁻ + Br (X = Cl)", "ωB97M-V": 0.73, "PBE0-D3(BJ)": 0.85, "r²SCAN-D4": 1.0, "B2GP-PLYP-D3(BJ)": 0.96, "CCSD(T)": 0.73}, {"member": "e⁻ + MoBr3 → MoBr2⁻ + Br (X = Br)", "ωB97M-V": 0.6, "PBE0-D3(BJ)": 0.74, "r²SCAN-D4": 0.89, "B2GP-PLYP-D3(BJ)": 0.86, "CCSD(T)": 0.6}], "agreement": {"margin": 0.05, "all methods": {"on_each_member's_sign": {"agree": 3, "disagree": 0}, "on_each_pair's_order": {"agree": 3, "disagree": 0}}, "PBE0-D3(BJ) against ωB97M-V": {"on_each_member's_sign": {"agree": 3, "disagree": 0}, "on_each_pair's_order": {"agree": 3, "disagree": 0}, "mean_difference": 0.19, "mean_absolute_difference_as_percent_of_the_mean_size": 15.8, "mean_absolute_difference_in_changes_between_members_as_percent_of_their_mean_size": 11.3}, "r²SCAN-D4 against ωB97M-V": {"on_each_member's_sign": {"agree": 3, "disagree": 0}, "on_each_pair's_order": {"agree": 3, "disagree": 0}, "mean_difference": 0.33, "mean_absolute_difference_as_percent_of_the_mean_size": 27.4, "mean_absolute_difference_in_changes_between_members_as_percent_of_their_mean_size": 9.5}, "B2GP-PLYP-D3(BJ) against ωB97M-V": {"on_each_member's_sign": {"agree": 3, "disagree": 0}, "on_each_pair's_order": {"agree": 3, "disagree": 0}, "mean_difference": 0.15, "mean_absolute_difference_as_percent_of_the_mean_size": 14.7, "mean_absolute_difference_in_changes_between_members_as_percent_of_their_mean_size": 17.9}, "CCSD(T) against ωB97M-V": {"on_each_member's_sign": {"agree": 3, "disagree": 0}, "on_each_pair's_order": {"agree": 3, "disagree": 0}, "mean_difference": -0.02, "mean_absolute_difference_as_percent_of_the_mean_size": 1.7, "mean_absolute_difference_in_changes_between_members_as_percent_of_their_mean_size": 3.6}}}]}